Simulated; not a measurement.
{"series": "Knocking atoms off a rearranged form of amorphous Si₃N₄ with NH₂ and NH, then modified (added HF: 6 in the cell, or 5.2 per nm²), along the normal", "what_changes": "the kicked atoms", "about": "These values are gathered from the members' own records, and the series may have further members that aren't given here. A pair of members is compared in the methods that have both. The methods disagree on it if two put it in opposite orders, each by more than any stated margin, and it's otherwise too close to tell if one is within that margin. Signs are counted likewise. A percentage is null where the mean size is within the margin. Agreement between methods doesn't show that they're right.", "quantities": [{"quantity": "the least kick that takes it off, in eV", "methods_and_checks": ["Molecular dynamics in r²SCAN in VASP, on few k-points, with each threshold found to within 3%. Where surfaces are compared, each has one site, chosen for its few bonds to the host, and beside a foreign atom if any is. It needn't be the easiest site. A group's atoms all get the same velocity, and the threshold for a recoil of just one of them could be quite different. A sample was searched again in other functionals. Three thresholds in r²SCAN were checked against electron-beam damage. A threshold's largest part is the energy to free an atom, which was checked by 24 elements' cohesive energies, without zero-point or spin–orbit terms. In r²SCAN those are a mean of 0.36 eV (6%) off, and the differences between elements 0.51 eV (25%), of which 94% have the right sign. The three thresholds meet the marks that were set beforehand, and those differences miss theirs, of 20%. Neither check has a surface of this sort, so it's unchecked."], "members": [{"member": "NH₃ from atom 86, with 0 bonds to the rest", "r²SCAN": 0.563}, {"member": "SiF(NH₂)₂ from atom 73, with 1 bond to N", "r²SCAN": 11.0}]}, {"quantity": "the frozen removal energy, in eV", "methods_and_checks": ["In VASP, on few k-points. The energy to take the kicked atoms far away with every atom frozen, theirs and the slab's, as single points on the r²SCAN structure. The slab and the free atoms are each neutral, and each the lowest that a few starting spins led to. The other methods start from r²SCAN's electronic states, and only rVV10 has long-range dispersion. Nothing relaxes, so it's more than a desorption energy. It can't be measured."], "members": [{"member": "NH₃ from atom 86, with 0 bonds to the rest", "r²SCAN": 0.49, "r²SCAN+rVV10": 0.62, "PBEsol": 0.49, "RPBE": 0.2, "HSE06": 0.39}, {"member": "SiF(NH₂)₂ from atom 73, with 1 bond to N", "r²SCAN": 5.51, "r²SCAN+rVV10": 5.81, "PBEsol": 5.67, "RPBE": 4.66, "HSE06": 5.43}], "agreement": {"margin": 0.1, "all methods": {"on_each_member's_sign": {"agree": 2, "disagree": 0}, "on_each_pair's_order": {"agree": 1, "disagree": 0}}, "r²SCAN+rVV10 against r²SCAN": {"on_each_member's_sign": {"agree": 2, "disagree": 0}, "on_each_pair's_order": {"agree": 1, "disagree": 0}, "mean_difference": 0.215, "mean_absolute_difference_as_percent_of_the_mean_size": 7.2, "mean_absolute_difference_in_changes_between_members_as_percent_of_their_mean_size": 3.4}, "PBEsol against r²SCAN": {"on_each_member's_sign": {"agree": 2, "disagree": 0}, "on_each_pair's_order": {"agree": 1, "disagree": 0}, "mean_difference": 0.08, "mean_absolute_difference_as_percent_of_the_mean_size": 2.7, "mean_absolute_difference_in_changes_between_members_as_percent_of_their_mean_size": 3.2}, "RPBE against r²SCAN": {"on_each_member's_sign": {"agree": 2, "disagree": 0}, "on_each_pair's_order": {"agree": 1, "disagree": 0}, "mean_difference": -0.57, "mean_absolute_difference_as_percent_of_the_mean_size": 19.0, "mean_absolute_difference_in_changes_between_members_as_percent_of_their_mean_size": 11.2}, "HSE06 against r²SCAN": {"on_each_member's_sign": {"agree": 2, "disagree": 0}, "on_each_pair's_order": {"agree": 1, "disagree": 0}, "mean_difference": -0.09, "mean_absolute_difference_as_percent_of_the_mean_size": 3.0, "mean_absolute_difference_in_changes_between_members_as_percent_of_their_mean_size": 0.4}}}]}